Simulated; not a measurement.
{"material": "Ag(001) on KBr(110) (rock salt structure)", "family": "metal films on oxides and halides", "design": {"metal": "Ag(001)", "substrate": "KBr(110)"}, "interface": "Ag(001) on KBr(110) (rock salt structure)", "metal_structure": "fcc", "model": "A clean film on a clean face, at 0 K. It is strained to a common cell with at least six of its atoms to a layer, and never to a smaller one or a multiple of that, even where the two lattices match, so it usually meets the face at many different sites. The work of adhesion is the work to part them, or twice the metal's surface energy if that is less. The contact angle follows from it by the Young–Dupré equation.", "method": "r²SCAN+rVV10 with PAW at 450 eV, in the DFT code. The learned potential PET-MAD searched for the face's reconstruction and the film's placing, and DFT relaxed the lowest that it found, with the ceramic's lower half held and the film's outer layers rigid. There is no dipole correction. Each material's crystal and surface energy, and an insulator's band edges, were calculated once beforehand, and aren't among this design's timed runs.", "check_against_measurements": {"summary": "The work of adhesion was compared with published wetting, mostly read at second hand (Harding 1970, Ogino 1973, Li 1992, Gladkikh 2015, and others). Nearly all is of liquid drops, whose works were divided by 0.78, the median ratio of the liquids' measured tensions to the calculated surface energies. On 46 pairs, changes were 0.73 J/m² off, against 0.84 for predicting none, but changes of substrate alone were no better than predicting none, and Fe, Co and Ni on silica came out about 1 J/m² too low. So the least change is supported only for a change of metal. A single contact angle, fitted to all pairs, does better, at 0.60. Pairs that reacted in the laboratory were left out, though some are allowed here, such as Ti on MgO. The angle was not scored, and the height and the barrier are unchecked. Three pairs that were found later, on Y₂O₃ and BaTiO₃, were missed by 0.4 to 0.6 J/m², and leave those figures nearly as they are. Only 16 of the listed crystals were compared, so the rest are unchecked, as are films of Sb, Bi and compounds.", "properties": {"work of adhesion": {"bar": "missed, with an error in a change of 0.73 J/m² where at most 0.45 was allowed, and 73% of signs right where 80% were needed", "least_change_taken_as_resolved": "0.8 J/m²"}}, "failed": {"a work of adhesion's change between two substrates": "an error in a change of 0.68 J/m², against a bar of 0.45 and 0.60 for predicting no change"}}, "work_of_adhesion_J_per_m2": 0.43, "work_to_part_J_per_m2": 0.43, "work_to_part_before_sides_relax_J_per_m2": 0.45, "work_to_part_by_PET_MAD_J_per_m2": 0.22, "given_back_as_sides_relax_J_per_m2": {"film": 0.01, "ceramic": 0.01}, "contact_angle_degrees": 132, "metal_surface_energy_J_per_m2": 1.29, "ceramic_surface_energy_mean_of_both_faces_J_per_m2": 0.32, "first_layer_above_highest_ceramic_atom_angstrom": 2.83, "first_layer_to_nearest_ceramic_atom": {"Ag–Br": {"least_angstrom": 2.95, "mean_angstrom": 3.64, "film_atoms": 15, "film_atoms_near_the_least": 6, "near_means_within_angstrom": 0.35}, "Ag–K": {"least_angstrom": 3.2, "mean_angstrom": 3.79, "film_atoms": 15, "film_atoms_near_the_least": 4, "near_means_within_angstrom": 0.35}}, "in_the_top_angstrom_of_a_cell_of_the_bare_face": "1 Br and 1 K", "area_angstrom2": 120.9, "film_principal_strains": [0.0144, -0.0436], "angle_as_laid_between_film_shortest_in_plane_bond_and_face_shortest_repeat_degrees": 17.4, "k_mesh": [3, 2, 1], "electron_barrier_with_HSE06_edges_eV": 2.11, "ceramic_HSE06_gap_on_its_mesh_eV": 5.69, "barrier_range_over_the_middle_atoms_eV": 0.42, "barrier_definition": "The bulk's HSE06 conduction edge, lined up on the electrostatic potential at the slab's middle atoms, less the slab's r²SCAN+rVV10 Fermi level. The range is the span of those atoms' line-ups. That span is between single sites of a thin, relaxed slab, and isn't the mean's error. In 173 test designs the innermost atoms alone moved the mean by at most about 0.25 eV.", "bulk_HSE06_and_r2SCAN_edges_seconds_on_16_CPUs": 6, "crystals": ["KBr is indexed in Fm-3m, with a = 6.537 Å, as DFT relaxed it. It started from the Crystallography Open Database's entry 9008650, which PET-MAD relaxed first."], "structure_relaxed_by_PET_MAD": {"cell_angstrom": [[-9.244, 0.0, 0.0], [-4.622, -13.073, 0.0], [0.0, 0.0, 27.177]], "elements": ["Br", "Br", "Br", "Br", "K", "K", "K", "K", "Br", "Br", "Br", "Br", "K", "K", "K", "K", "Br", "Br", "Br", "Br", "K", "K", "K", "K", "Br", "Br", "Br", "Br", "K", "K", "K", "K", "Ag", "Ag", "Ag", "Ag", "Ag", "Ag", "Ag", "Ag", "Ag", "Ag", "Ag", "Ag", "Ag", "Ag", "Ag", "Ag", "Ag", "Ag", "Ag", "Ag", "Ag", "Ag", "Ag", "Ag", "Ag", "Ag", "Ag", "Ag", "Ag", "Ag", "Ag", "Ag", "Ag", "Ag", "Ag", "Ag", "Ag", "Ag", "Ag", "Ag", "Ag", "Ag", "Ag", "Ag", "Ag", "Ag", "Ag", "Ag", "Ag", "Ag", "Ag", "Ag", "Ag", "Ag", "Ag", "Ag", "Ag", "Ag", "Ag", "Ag"], "positions_angstrom": [[-9.24, -3.27, 5.5], [-4.618, -3.27, 5.5], [-9.24, -9.807, 5.5], [-4.618, -9.807, 5.5], [-9.247, -6.542, 5.529], [-4.625, -6.542, 5.529], [-4.625, -0.005, 5.529], [-0.003, -0.005, 5.529], [-6.933, -6.537, 7.754], [-2.311, -6.537, 7.754], [-2.311, 0.0, 7.754], [-6.933, 0.0, 7.754], [-6.933, -3.268, 7.754], [-2.311, -3.268, 7.754], [-6.933, -9.805, 7.754], [-11.555, -9.805, 7.754], [-9.23, -3.253, 10.122], [-4.64, -3.261, 10.142], [-9.256, -9.801, 10.116], [-4.613, -9.797, 10.152], [-9.247, -6.528, 10.129], [-4.625, -6.53, 10.171], [-4.619, 0.005, 10.149], [0.016, 0.011, 10.17], [-6.976, -6.559, 12.516], [-2.284, -6.477, 12.524], [-2.304, 0.005, 12.546], [-6.898, 0.034, 12.565], [-6.953, -3.268, 12.38], [-2.293, -3.247, 12.318], [-6.965, -9.811, 12.333], [-11.521, -9.76, 12.372], [-14.516, -3.923, 15.461], [-11.791, -3.071, 15.548], [-9.049, -2.225, 15.435], [-15.511, -1.343, 15.378], [-16.415, -7.434, 15.333], [-13.627, -6.552, 15.399], [-10.842, -5.678, 15.332], [-17.302, -4.791, 15.421], [-18.225, -10.885, 15.429], [-15.453, -10.037, 15.527], [-12.739, -9.178, 15.496], [-19.201, -8.321, 15.427], [-12.721, -0.457, 15.343], [-14.562, -12.66, 15.365], [-21.013, -11.771, 15.362], [-16.398, -3.062, 17.512], [-13.631, -2.164, 17.516], [-10.839, -1.306, 17.522], [-8.076, -0.452, 17.476], [-18.246, -6.557, 17.474], [-15.489, -5.692, 17.492], [-12.715, -4.832, 17.53], [-9.932, -3.968, 17.516], [-20.104, -10.053, 17.512], [-17.319, -9.149, 17.513], [-14.547, -8.272, 17.529], [-11.76, -7.41, 17.501], [-19.182, -12.657, 17.472], [-16.423, -11.805, 17.509], [-13.63, -10.945, 17.521], [-14.552, -3.94, 19.639], [-11.779, -3.069, 19.639], [-9.006, -2.197, 19.639], [-15.476, -1.326, 19.639], [-16.401, -7.426, 19.639], [-13.628, -6.555, 19.639], [-10.854, -5.683, 19.639], [-17.325, -4.812, 19.639], [-18.25, -10.913, 19.639], [-15.476, -10.041, 19.639], [-12.703, -9.17, 19.639], [-19.174, -8.298, 19.639], [-12.703, -0.454, 19.639], [-14.552, -12.656, 19.639], [-21.023, -11.784, 19.639], [-16.401, -3.069, 21.677], [-13.628, -2.197, 21.677], [-10.854, -1.326, 21.677], [-8.081, -0.454, 21.677], [-18.25, -6.555, 21.677], [-15.476, -5.683, 21.677], [-12.703, -4.812, 21.677], [-9.93, -3.94, 21.677], [-20.098, -10.041, 21.677], [-17.325, -9.17, 21.677], [-14.552, -8.298, 21.677], [-11.779, -7.426, 21.677], [-19.174, -12.656, 21.677], [-16.401, -11.784, 21.677], [-13.628, -10.913, 21.677]]}, "structure_relaxed_by_DFT": {"cell_angstrom": [[-9.244, 0.0, 0.0], [-4.622, -13.073, 0.0], [0.0, 0.0, 27.177]], "elements": ["Br", "Br", "Br", "Br", "K", "K", "K", "K", "Br", "Br", "Br", "Br", "K", "K", "K", "K", "Br", "Br", "Br", "Br", "K", "K", "K", "K", "Br", "Br", "Br", "Br", "K", "K", "K", "K", "Ag", "Ag", "Ag", "Ag", "Ag", "Ag", "Ag", "Ag", "Ag", "Ag", "Ag", "Ag", "Ag", "Ag", "Ag", "Ag", "Ag", "Ag", "Ag", "Ag", "Ag", "Ag", "Ag", "Ag", "Ag", "Ag", "Ag", "Ag", "Ag", "Ag", "Ag", "Ag", "Ag", "Ag", "Ag", "Ag", "Ag", "Ag", "Ag", "Ag", "Ag", "Ag", "Ag", "Ag", "Ag", "Ag", "Ag", "Ag", "Ag", "Ag", "Ag", "Ag", "Ag", "Ag", "Ag", "Ag", "Ag", "Ag", "Ag", "Ag"], "positions_angstrom": [[-9.24, -3.27, 5.5], [-4.618, -3.27, 5.5], [-9.24, -9.807, 5.5], [-4.618, -9.807, 5.5], [-9.247, -6.542, 5.529], [-4.625, -6.542, 5.529], [-4.625, -0.005, 5.529], [-0.003, -0.005, 5.529], [-6.933, -6.537, 7.754], [-2.311, -6.537, 7.754], [-2.311, 0.0, 7.754], [-6.933, 0.0, 7.754], [-6.933, -3.268, 7.754], [-2.311, -3.268, 7.754], [-6.933, -9.805, 7.754], [-11.555, -9.805, 7.754], [-9.23, -3.251, 10.131], [-4.634, -3.263, 10.141], [-9.248, -9.8, 10.118], [-4.614, -9.798, 10.154], [-9.246, -6.525, 10.175], [-4.622, -6.531, 10.2], [-4.622, 0.004, 10.191], [0.01, 0.014, 10.22], [-6.963, -6.549, 12.541], [-2.283, -6.494, 12.558], [-2.319, 0.005, 12.575], [-6.904, 0.021, 12.589], [-6.942, -3.266, 12.399], [-2.299, -3.253, 12.345], [-6.963, -9.801, 12.361], [-11.519, -9.772, 12.382], [-14.527, -3.926, 15.457], [-11.79, -3.075, 15.532], [-9.036, -2.226, 15.431], [-15.495, -1.346, 15.385], [-16.42, -7.441, 15.347], [-13.629, -6.557, 15.408], [-10.838, -5.674, 15.348], [-17.313, -4.794, 15.423], [-18.233, -10.89, 15.426], [-15.461, -10.039, 15.516], [-12.735, -9.184, 15.483], [-19.196, -8.326, 15.421], [-12.715, -0.464, 15.351], [-14.546, -12.652, 15.377], [-21.011, -11.77, 15.377], [-16.398, -3.064, 17.491], [-13.625, -2.171, 17.494], [-10.836, -1.306, 17.494], [-8.074, -0.454, 17.46], [-18.253, -6.559, 17.455], [-15.498, -5.695, 17.472], [-12.721, -4.836, 17.504], [-9.94, -3.964, 17.496], [-20.108, -10.055, 17.491], [-17.32, -9.153, 17.49], [-14.546, -8.276, 17.504], [-11.76, -7.417, 17.479], [-19.182, -12.661, 17.455], [-16.43, -11.805, 17.487], [-13.637, -10.942, 17.502], [-14.555, -3.942, 19.581], [-11.781, -3.07, 19.581], [-9.008, -2.198, 19.581], [-15.479, -1.327, 19.581], [-16.403, -7.428, 19.581], [-13.63, -6.556, 19.581], [-10.857, -5.685, 19.581], [-17.328, -4.813, 19.581], [-18.252, -10.914, 19.581], [-15.479, -10.042, 19.581], [-12.706, -9.171, 19.581], [-19.177, -8.299, 19.581], [-12.706, -0.455, 19.581], [-14.555, -12.657, 19.581], [-21.026, -11.786, 19.581], [-16.403, -3.07, 21.619], [-13.63, -2.198, 21.619], [-10.857, -1.327, 21.619], [-8.084, -0.455, 21.619], [-18.252, -6.556, 21.619], [-15.479, -5.685, 21.619], [-12.706, -4.813, 21.619], [-9.932, -3.942, 21.619], [-20.101, -10.042, 21.619], [-17.328, -9.171, 21.619], [-14.555, -8.299, 21.619], [-11.781, -7.428, 21.619], [-19.177, -12.657, 21.619], [-16.403, -11.785, 21.619], [-13.63, -10.914, 21.619]]}, "run_times": ["search of a film's placings with PET-MAD (92 atoms): 45 s on 16 vCPUs (AMD EPYC).", "r²SCAN+rVV10 relaxation of a slab, 5 runs (32 to 92 atoms): 19 to 219 s each on 16 vCPUs (AMD EPYC, Intel Xeon).", "r²SCAN+rVV10 levels of a slab (92 atoms): 88 s on 16 vCPUs (AMD EPYC)."]}